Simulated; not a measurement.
{"formula": "Y9Ga5S21", "space_group": "R3", "property": "orbital make-up of the electronic states", "method": {"name": "r²SCAN, with Löwdin's projections of the states", "program": "our DFT code", "known_error": "In our tests on 61 crystals, our DFT code and VASP agreed within 0.05 eV on a centre and 1 point on a share nine times in ten, but another choice of orbitals often changes a share by 10 to 60% of itself, and typically moves a centre by 0.1 eV, or by 0.3 for an early metal's d and 0.7 for a metal's p."}, "notes": ["Our DFT code projects the states on free atoms' orbitals, made orthogonal by Löwdin's method, and our own script averages over energy, so counts and shares are approximate.", "A shell's centre is the mean energy of the middle 80% of its filled states, over all its element's atoms, and its marks are the means around their 10% and 90% points. Its count includes its share of the bonds, so a formally empty shell has one too.", "Energies are from the valence-band top, and states are counted down to −17 eV. A shell may have gaps between its marks, so its centre is a mean and needn't be a level. Weight in a distant band can pull a mark far out, and the centre too.", "The shares of the highest filled and the lowest empty state are means over any states that are degenerate with them. Those within 0.3 eV can differ, since a flatter band nearby can outweigh that state.", "The rest of the states lies in shells that aren't named, such as most elements' outer s, or in no orbital, as between the atoms. Most metals' empty p shells aren't projected on, so their neighbours' counts and shares take in part of that weight.", "The d shell of Y is wide enough to take in part of the neighbours' states, so its weight in the filled states can be too high.", "The remaining notes are on the crystal's structure and ground state.", "The gap in r²SCAN is typically 20 to 30% too narrow, by our tests."], "values": {"filled_shells": {"Y 4d": {"electrons_per_atom": 1.7, "centre_eV": null, "lower_mark_eV": null, "upper_mark_eV": -0.9}, "Ga 4s": {"electrons_per_atom": 0.9, "centre_eV": -7.55, "lower_mark_eV": -13.0, "upper_mark_eV": -4.2}, "Ga 4p": {"electrons_per_atom": 1.7, "centre_eV": null, "lower_mark_eV": null, "upper_mark_eV": -1.7}, "S 3p": {"electrons_per_atom": 4.7, "centre_eV": -2.09, "lower_mark_eV": -4.3, "upper_mark_eV": -0.6}}, "shares_within_0.3_eV_of_the_valence_band_top_percent": {"S 3p": 93, "Y 4d": 4, "Ga 4p": 1, "the rest": 3}, "shares_within_0.3_eV_of_the_conduction_band_bottom_percent": {"Ga 4s": 35, "S 3p": 25, "Y 4d": 20, "Ga 4p": 10, "the rest": 9}, "shares_of_the_highest_filled_state_percent": {"S 3p": 95, "Ga 4p": 1, "Y 4d": 1, "the rest": 2}, "shares_of_the_lowest_empty_state_percent": {"Ga 4s": 33, "Y 4d": 25, "S 3p": 21, "Ga 4p": 9, "the rest": 11}}, "structure": {"cell": {"a": 16.74, "c": 18.359}, "sites": [["Y", "9b", 0.0195, 0.8221, 0], ["Y", "9b", 0.0238, 0.8217, 0.3199], ["Y", "9b", 0.0282, 0.8261, 0.6592], ["Y", "9b", 0.1547, 0.4647, 0.4856], ["Y", "9b", 0.1581, 0.4658, 0.1655], ["Y", "9b", 0.1572, 0.4671, 0.8279], ["Ga", "3a", 0, 0, 0.2132], ["Ga", "3a", 0, 0, 0.4105], ["Ga", "3a", 0, 0, 0.7119], ["Ga", "3a", 0, 0, 0.9097], ["Ga", "9b", 0.0018, 0.3385, 0.6847], ["Ga", "9b", 0.0041, 0.668, 0.518], ["S", "9b", 0.0012, 0.333, 0.8958], ["S", "9b", 0.0025, 0.6682, 0.3957], ["S", "9b", 0.0103, 0.8816, 0.4596], ["S", "9b", 0.0097, 0.4609, 0.4026], ["S", "9b", 0.0108, 0.8889, 0.7944], ["S", "9b", 0.0126, 0.8824, 0.142], ["S", "9b", 0.0181, 0.4667, 0.7397], ["S", "9b", 0.0237, 0.4628, 0.0705], ["S", "9b", 0.1218, 0.0111, 0.2959], ["S", "9b", 0.1259, 0.7831, 0.9061], ["S", "9b", 0.1275, 0.0079, 0.959], ["S", "9b", 0.13, 0.7741, 0.2372], ["S", "9b", 0.1315, 0.0146, 0.6409], ["S", "9b", 0.1337, 0.7821, 0.5696]], "relaxed_in": "r²SCAN", "starting_structure": "a calculated one from the Materials Project"}, "ground_state": {"method": "r²SCAN", "program": "our DFT code", "energy_above_hull_meV_per_atom": 28, "magnetic_order": "none"}, "notes_on_the_results": {"notes": ["Part of Y 4d lies far down, among the s bands, which pull its lower mark down to −11.7 eV, and can pull its centre too, which comes out at −3.39 eV, so neither is given as a value.", "Part of Ga 4p lies far down, among the s bands, which pull its lower mark down to −12.2 eV, and can pull its centre too, which comes out at −6.34 eV, so neither is given as a value."]}, "run_times": {"this_property": ["Our DFT code, r²SCAN single point with density of states (70 atoms, 3×3×3 k-mesh, 5×5×5 k-mesh for the density of states): 14 min on 16 vCPUs (Intel Xeon)."]}}